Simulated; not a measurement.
{"formula": "Mg2AuGa8", "space_group": "P4/mmm", "property": "orbital make-up of the electronic states", "method": {"name": "r²SCAN, with Löwdin's projections of the states", "program": "our DFT code", "known_error": "In our tests on 61 crystals, our DFT code and VASP agreed within 0.05 eV on a centre and 1 point on a share nine times in ten, but another choice of orbitals often changes a share by 10 to 60% of itself, and typically moves a centre by 0.1 eV, or by 0.3 for an early metal's d and 0.7 for a metal's p."}, "notes": ["Our DFT code projects the states on free atoms' orbitals, made orthogonal by Löwdin's method, and our own script averages over energy, so counts and shares are approximate.", "A shell's centre is the mean energy of the middle 80% of its filled states, over all its element's atoms, and its marks are the means around their 10% and 90% points. Its count includes its share of the bonds, so a formally empty shell has one too.", "Energies are from the Fermi level, and states are counted down to −12 eV, or −17 for Ga 4s and Ga 4p. A shell may have gaps between its marks, so its centre is a mean and needn't be a level. Weight in a distant band can pull a mark far out, and the centre too.", "Densities of states are of both spins, and are converged to about 5%, except beside narrow peaks and in dips. Those at the Fermi level are averaged over about 0.1 eV, so beside a steep edge they take in its tail.", "The rest of the states lies in shells that aren't named, such as most elements' outer s, or in no orbital, as between the atoms. Most metals' empty p shells aren't projected on, so their neighbours' counts and shares take in part of that weight.", "These states are calculated without spin–orbit coupling, which would split Au 5d."], "values": {"filled_shells": {"Au 5d": {"electrons_per_atom": 9.5, "centre_eV": -5.85, "lower_mark_eV": -7.1, "upper_mark_eV": -4.1}, "Ga 4s": {"electrons_per_atom": 1.3, "centre_eV": -5.93, "lower_mark_eV": -9.9, "upper_mark_eV": -1.3}, "Ga 4p": {"electrons_per_atom": 2.2, "centre_eV": -4.01, "lower_mark_eV": -8.7, "upper_mark_eV": -0.8}}, "states_at_the_fermi_level_per_eV_per_atom": 0.39, "mean_states_per_eV_per_atom_in_ranges_from_the_fermi_level": {"−1.5 to 0 eV": 0.32, "−0.3 to 0 eV": 0.33, "0 to 0.3 eV": 0.38, "0 to 1.5 eV": 0.36}, "shares_at_the_fermi_level_percent": {"Ga 4p": 61, "Ga 4s": 26, "Au 5d": 3, "the rest": 11}, "states_at_the_fermi_level_per_eV_per_atom_of_its_element": {"Au 5d": 0.12, "Ga 4s": 0.14, "Ga 4p": 0.33}}, "structure": {"cell": {"a": 4.183, "c": 11.449}, "sites": [["Mg", "2g", 0, 0, 0.3268], ["Au", "1a", 0, 0, 0], ["Ga", "2e", 0, 0.5, 0.5], ["Ga", "2h", 0.5, 0.5, 0.3071], ["Ga", "4i", 0, 0.5, 0.1431]], "relaxed_in": "r²SCAN", "starting_structure": "a calculated one from the Alexandria database"}, "ground_state": {"method": "r²SCAN", "program": "our DFT code", "energy_above_hull_meV_per_atom": 119, "magnetic_order": "none"}, "notes_on_the_results": {"notes": ["Within 1.5 eV of the Fermi level the density of states, per eV and atom and averaged over about 0.1 eV, is highest (0.39) at the upper end of that range. Within 1.5 eV of the Fermi level it is lowest (0.29) at −0.70 eV."]}, "run_times": {"this_property": ["Our DFT code, r²SCAN single point with density of states (11 atoms, 243 k-points, 1,536-point k-mesh for the density of states): 18 s on 16 vCPUs (AMD EPYC)."]}}